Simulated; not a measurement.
{"formula": "CaGeO3", "space_group": "Pnma", "property": "point defect", "of": {"defect": "interstitial H"}, "method": {"name": "HSE06 supercell at one k-point, with the atoms held where r²SCAN left them after a search in PBEsol, and corrected for its size", "program": "VASP 6.6.1, with our DFT code for the band gap and the permittivities, and pydefect 0.10.1 for the correction", "known_error": "Hydrogen's levels were 0.09 eV from measured ones on average in eight semiconductors, though in wide gaps it came out deep where a shallow state is also seen."}, "notes": ["Charges from +1 to −1 were calculated, in a supercell of 80 atoms whose images lie 10.5 Å apart. There, at one mean-value k-point, away from Γ, VASP relaxed eleven defect structures with PBEsol, and then, with r²SCAN, the best at each charge that the defect held. A relaxation stops, often at its first step in the second functional, once it is predicted to gain under 4 meV more in the first or 8 meV in the second, and that gain is counted. One that runs out of steps may have up to 50 meV left. The size correction (after Kumagai and Oba) uses a static permittivity of 17.1 to 19.0 by axis.", "Only its likeliest places were calculated, so a lower one may have been missed. Only the nearest neighbours are listed, so longer bonds may be left out.", "The remaining notes are on the crystal's structure and ground state.", "A real form can lie above another if it is made at high pressure or temperature. DFT can also misrank two forms, as r²SCAN puts rutile above anatase, and hcp Co above bcc.", "The gap in r²SCAN is typically 20 to 30% too narrow, by our tests."], "caution": "Some of these results are doubtful; see the notes after them.", "values": {"host_band_gap_eV": 3.88, "stable_charges": [1, 0], "transition_levels": [{"charges": "+1/0", "above_valence_band_eV": 3.86, "below_conduction_band_eV": 0.02, "kind": "shallow donor"}]}, "structure": {"cell": {"a": 5.285, "b": 7.449, "c": 5.261}, "sites": [["Ca", "4c", 0.035, 0.25, 0.493], ["Ge", "4a", 0, 0, 0], ["O", "4c", 0.4882, 0.25, 0.5676], ["O", "8d", 0.2145, 0.5351, 0.7136]], "relaxed_in": "r²SCAN", "starting_structure": "a calculated one from the Materials Project"}, "ground_state": {"method": "r²SCAN", "program": "our DFT code", "energy_above_hull_meV_per_atom": 65, "magnetic_order": "none"}, "notes_on_the_results": {"notes": ["VASP then ran HSE06 on two of the defect's structures and on the perfect cell, with the atoms held. Those are the states that were stable in r²SCAN or might become so, and the hybrid hasn't tested any other charge. The valence-band top is the perfect cell's highest level, moved by r²SCAN's step from its k-point to the true top, and the gap of 3.9 eV is HSE06's by our DFT code.", "As the Fermi level rises through the gap, the defect's charge goes from +1 to 0. (+1/0) is shallow: no deeper state of its electron was found, and a hydrogen-like model with a calculated band mass of 0.51 free-electron masses binds it by roughly 0.021 eV. No negative state was found to be stable in the gap.", "Counting from the valence-band top, the study from r²SCAN's energies, in the same gap, has (+1/0) shallow, about 0.021 eV from the conduction-band bottom by a hydrogen-like model.", "At a charge of +1, it has 1 O at 0.99 Å.", "In HSE06 some of the charge is in a band at a charge of 0, so that state is left out.", "These further numbers aren't settled. A state at a charge of 0 isn't counted, since some of the charge is in a band. If it is counted, then by HSE06's own states, at +1 and 0, (+1/0) lies 0.47 eV inside the conduction band. The energy of so spread an electron depends on the cell. At its one k-point, the perfect crystal's lowest empty level lies 0.72 eV above the conduction-band bottom, and the electron gains up to 0.16 eV by exchange with itself.", "A shallow level's depth isn't the hybrid's own, since the model takes its mass and permittivity from the study in r²SCAN. HSE06 often makes so wide a gap too narrow, by a few tenths of an eV or, in the widest, by over 2 eV, so levels may lie further from one edge or both than is given, and one just inside the true gap may be missed.", "The remaining notes are on the crystal's structure and ground state.", "The crystal lies 65 meV per atom above another structure of this formula, one from the Materials Project in space group I4_1/a."]}, "run_times": {"this_property": ["Our DFT code, r²SCAN single point (20 atoms, 54 k-points): 9 s on 4 vCPUs (AMD EPYC).", "Our DFT code, HSE06 single point (20 atoms, 54 k-points): 46 s on 16 vCPUs (AMD EPYC).", "Our DFT code, r²SCAN single point with band energies (20 atoms, 96 k-points, bands at 4 k-points): 15 s on 4 vCPUs (AMD EPYC).", "Our DFT code, r²SCAN DFPT Γ-point phonons, permittivity and Born charges with their ground state (20 atoms, 72 k-points, further k-points of its own for the field's response): 61 s on 16 vCPUs (AMD EPYC).", "pydefect, finite-size charge corrections, 13 runs: 2 to 3 s each on 4 vCPUs, summing to 27 s.", "Its runs, timed or not, include those on the perfect crystal, and the semilocal search for the defect's structures."]}}